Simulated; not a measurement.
{"material": "Sc₃RuC₄ on AlN(0001)", "family": "contacts to nitride semiconductors", "design": {"semiconductor": "AlN", "face": "(0001)", "contact": "Sc3RuC4"}, "name": "Sc₃RuC₄ on AlN(0001)", "semiconductor": "AlN", "semiconductor_face": "(0001)", "contact": "Sc3RuC4", "contact_structure": "relaxed from COD 4302610", "contact_space_group": "Immm", "spin": "none, so any magnetic order is left out", "terminating_element": null, "segregated_element": null, "method": "Periodic cells of alternating semiconductor and contact, each with two interfaces and its own orientation of the contact, which takes the strain. The learned potential PET-MAD chose each cell's endings and arrangement. Our DFT code then relaxed all but the semiconductor's middle in r²SCAN (PAW, 480 eV). A barrier joins r²SCAN's Fermi level to the bulk's HSE06 band edges through the electrostatic potential in that middle, with spin–orbit coupling in the valence edge. It is the named face's, and the interface energy is the mean of that face's and the opposite one's. The interface energy is against the bulk semiconductor and the strained contact, whose strain energy is the learned potential's, at the chemical potentials given, and against the pure element for any added atoms. A relaxation has settled once its forces are under 0.12 eV/Å and the next step promises under 0.03 eV, or once they are under 0.35 eV/Å and two steps have gained under 0.03 eV.", "check_against_measurements": {"summary": "This method failed its comparison with measurements on such contacts. Against published electron barriers of 13 contacts on GaN and AlN, it was 1.16 eV off (root mean square), though studies of n-type and p-type layers differ by more than that among themselves. Within one study, the difference between two contacts was 1.00 eV off, which is worse than the 0.42 eV of predicting none. AlGaN₂, BN, most compounds and interface energies are unchecked. That comparison came before the search was made to favour stoichiometric faces, and a rerun of most of its cases was still worse than predicting none. The calculated gaps of GaN and AlN are 3.15 and 5.61 eV, against a measured 3.43 (Liu et al., MRS Proceedings) and 6.02 (Physical Review B 82, 075208, 2010). So these values are this method's, and aren't known to be a real contact's.", "properties": {}}, "notes": ["on this polar face the barrier is rough, as the potential's slope in the semiconductor's middle is followed in a straight line to the face", "every interface is clean and at 0 K; the search lets the outer 3 to 4 Å of each crystal mix, which for a reactive metal can take up most or all of the contact, as that may be only 11 Å thick", "the search is short and can miss the lowest arrangement, and the barriers have no image lowering or band bending", "the k-mesh is shifted to leave out the zone's centre, so states at a band's very edge aren't sampled; a negative barrier means that the Fermi level lies in the band, and its size is rough", "VASP supplied the band edges' small steps from the k-mesh to the true extrema, and the spin–orbit shift", "the search could add or remove outer atoms, so the element that meets the contact needn't be the one that usually ends this face"], "caution": "Some of these results are doubtful; see the notes after them.", "electron_barrier_eV": 2.54, "hole_barrier_eV": 3.07, "hse06_band_gap_eV": 5.61, "interface_energy_J_per_m2": 0.77, "values_are": "means over the cells", "cells_without_a_result": 0, "barrier_standard_error_eV": 0.19, "barrier_standard_error_is": "from the 0.27 eV by which such a contact's cells usually scatter", "chemical_potentials_against_the_elements_eV": {"Al": -1.63, "N": -1.63, "Sc": -0.59, "Ru": -1.76, "C": -0.44}, "cells": [{"contact_face": "(001)", "contact_strains_percent": [4.5, -3.3], "area_angstrom2": 75.2, "formula": "C40Al79N89Ru10Sc40", "electron_barrier_eV": 2.72, "hole_barrier_eV": 2.89, "interface_energy_J_per_m2": 0.72, "rough_electron_barrier_at_the_opposite_face_eV": 1.76, "k_mesh": [4, 4, 1], "largest_force_eV_per_angstrom": 0.104, "relaxation_settled": true, "thickest_mixed_layer_angstrom": 0.7, "contact_atoms": 90, "contact_atoms_over_3.6_angstrom_from_the_semiconductors": 52, "structure_from_the_learned_potential": {"lattice_angstrom": [[-1.553, 8.069, 0.0], [-9.318, 0.0, 0.0], [3.862, -0.267, 37.778]], "species": ["C", "C", "C", "C", "C", "C", "C", "C", "C", "C", "Sc", "Sc", "Sc", "Sc", "Sc", "Sc", "Sc", "Sc", "N", "N", "N", "N", "N", "N", "N", "N", "N", "Sc", "Sc", "Al", "Al", "Al", "Al", "Al", "Al", "Al", "N", "N", "N", "N", "N", "N", "N", "N", "N", "Al", "Al", "Al", "Al", "Al", "Al", "Al", "Al", "Al", "N", "N", "N", "N", "N", "N", "N", "N", "N", "Al", "Al", "Al", "Al", "Al", "Al", "Al", "Al", "Al", "N", "N", "N", "N", "N", "N", "N", "N", "N", "Al", "Al", "Al", "Al", "Al", "Al", "Al", "Al", "Al", "N", "N", "N", "N", "N", "N", "N", "N", "N", "Al", "Al", "Al", "Al", "Al", "Al", "Al", "Al", "Al", "N", "N", "N", "N", "N", "N", "N", "N", "N", "Al", "Al", "Al", "Al", "Al", "Al", "Al", "Al", "Al", "N", "N", "N", "N", "N", "N", "N", "N", "N", "Al", "Al", "Al", "Al", "Al", "Al", "Al", "Al", "Al", "N", "N", "N", "N", "N", "N", "N", "N", "N", "Al", "Al", "Al", "Al", "Al", "Al", "Al", "Al", "Al", "N", "N", "N", "N", "N", "N", "N", "N", "N", "Al", "Al", "Al", "Al", "Al", "Al", "Al", "Al", "Al", "N", "N", "N", "N", "N", "N", "N", "N", "Sc", "Sc", "Sc", "Sc", "Sc", "Sc", "Sc", "Sc", "Sc", "Sc", "C", "C", "C", "C", "C", "C", "C", "C", "C", "C", "Ru", "Ru", "Ru", "Ru", "Ru", "Sc", "Sc", "Sc", "Sc", "Sc", "C", "C", "C", "C", "C", "C", "C", "C", "C", "C", "Sc", "Sc", "Sc", "Sc", "Sc", "Sc", "Sc", "Sc", "Sc", "Sc", "C", "C", "C", "C", "C", "C", "C", "C", "C", "C", "Ru", "Ru", "Ru", "Ru", "Ru", "Sc", "Sc", "Sc", "Sc", "Sc"], "cartesian_positions_angstrom": [[-5.947, 3.85, -13.742], [-2.053, 2.18, -13.742], [-4.811, 6.995, -13.766], [-2.157, 5.958, -13.696], [-7.246, 0.604, -13.685], [-8.658, 1.207, -13.668], [-3.295, 2.796, -13.738], [-7.354, 4.385, -13.661], [-6.06, 7.586, -13.7], [-10.064, 5.435, -13.632], [-7.938, 6.502, -12.878], [-3.985, 4.915, -12.872], [-5.032, 1.598, -12.903], [-9.627, 3.242, -12.727], [-1.65, 0.173, -12.746], [-6.584, 3.719, -11.722], [-7.892, 0.896, -11.693], [-1.418, 6.123, -11.683], [-2.859, -0.005, -10.717], [-4.884, 2.772, -10.624], [-1.328, 2.818, -10.524], [-6.35, 0.089, -10.437], [-3.056, 5.345, -10.41], [-6.299, 5.236, -10.38], [-10.827, 8.01, -10.344], [-7.814, 2.67, -10.303], [-9.339, 5.434, -10.225], [-3.061, 1.882, -10.017], [-6.138, 7.216, -9.935], [-4.651, 4.486, -9.753], [-3.119, 7.175, -9.719], [-9.382, 1.813, -9.632], [-6.199, 1.808, -9.645], [-1.53, 4.421, -9.622], [-7.872, 4.503, -9.562], [-9.256, 7.176, -9.542], [-4.655, 4.476, -7.864], [-3.112, 7.17, -7.838], [-3.104, 1.798, -7.84], [-6.202, 7.18, -7.796], [-6.204, 1.796, -7.795], [-9.33, 1.784, -7.78], [-1.558, 4.472, -7.768], [-7.78, 4.476, -7.734], [-9.308, 7.183, -7.715], [-3.111, 0.018, -7.19], [-3.12, 5.38, -7.183], [-4.635, 2.69, -7.185], [-6.2, 5.393, -7.181], [-1.579, 2.674, -7.15], [-1.57, 8.064, -7.148], [-7.729, 8.069, -7.138], [-7.767, 2.677, -7.141], [-9.332, 5.376, -7.115], [-7.758, 8.073, -5.271], [-7.765, 2.682, -5.277], [-9.322, 5.378, -5.259], [-4.654, 8.072, -5.3], [-4.657, 2.693, -5.302], [-6.206, 5.376, -5.297], [-0.008, -0.003, -5.281], [-1.555, 2.687, -5.279], [-3.113, 5.381, -5.303], [-9.317, 7.177, -4.662], [-9.322, 1.791, -4.66], [-1.562, 4.481, -4.663], [-6.204, 7.171, -4.672], [-6.206, 1.795, -4.662], [-7.76, 4.482, -4.665], [-3.113, 7.172, -4.667], [-3.109, 1.791, -4.669], [-4.66, 4.482, -4.669], [-9.318, 7.173, -2.781], [-9.318, 1.793, -2.781], [-1.553, 4.483, -2.781], [-6.212, 7.173, -2.781], [-6.212, 1.793, -2.781], [-7.765, 4.483, -2.781], [-3.106, 7.173, -2.781], [-3.106, 1.793, -2.781], [-4.659, 4.483, -2.781], [-7.765, 8.069, -2.193], [-7.765, 2.69, -2.193], [-9.318, 5.38, -2.193], [-4.659, 8.069, -2.193], [-4.659, 2.69, -2.193], [-6.212, 5.38, -2.193], [0.0, 0.0, -2.193], [-1.553, 2.69, -2.193], [-3.106, 5.38, -2.193], [-7.765, 8.069, -0.294], [-7.765, 2.69, -0.294], [-9.318, 5.38, -0.294], [-4.659, 8.069, -0.294], [-4.659, 2.69, -0.294], [-6.212, 5.38, -0.294], [0.0, 0.0, -0.294], [-1.553, 2.69, -0.294], [-3.106, 5.38, -0.294], [-9.318, 7.173, 0.294], [-9.318, 1.793, 0.294], [-1.553, 4.483, 0.294], [-6.212, 7.173, 0.294], [-6.212, 1.793, 0.294], [-7.765, 4.483, 0.294], [-3.106, 7.173, 0.294], [-3.106, 1.793, 0.294], [-4.659, 4.483, 0.294], [-9.318, 7.173, 2.193], [-9.318, 1.793, 2.193], [-1.553, 4.483, 2.193], [-6.212, 7.173, 2.193], [-6.212, 1.793, 2.193], [-7.765, 4.483, 2.193], [-3.106, 7.173, 2.193], [-3.106, 1.793, 2.193], [-4.659, 4.483, 2.193], [-7.765, 8.069, 2.781], [-7.765, 2.69, 2.781], [-9.318, 5.38, 2.781], [-4.659, 8.069, 2.781], [-4.659, 2.69, 2.781], [-6.212, 5.38, 2.781], [0.0, 0.0, 2.781], [-1.553, 2.69, 2.781], [-3.106, 5.38, 2.781], [-7.764, 8.063, 4.686], [-7.758, 2.688, 4.685], [-9.318, 5.374, 4.706], [-4.666, 8.071, 4.674], [-4.671, 2.689, 4.679], [-6.202, 5.386, 4.678], [0.007, 0.0, 4.678], [-1.564, 2.695, 4.705], [-3.097, 5.383, 4.718], [-9.315, 7.176, 5.269], [-9.315, 1.792, 5.243], [-1.547, 4.481, 5.288], [-6.21, 7.174, 5.275], [-6.21, 1.78, 5.274], [-7.743, 4.483, 5.248], [-3.11, 7.201, 5.254], [-3.132, 1.786, 5.258], [-4.664, 4.475, 5.26], [-9.32, 1.796, 7.132], [-7.712, 4.486, 7.144], [-3.115, 7.241, 7.151], [-3.164, 1.78, 7.157], [-4.652, 4.474, 7.167], [-6.208, 7.171, 7.185], [-6.215, 1.763, 7.189], [-9.314, 7.167, 7.187], [-1.537, 4.478, 7.3], [-3.15, 5.462, 7.661], [-1.592, 2.589, 7.689], [-7.767, 2.691, 7.707], [-9.218, 5.385, 7.718], [-9.306, 0.028, 7.757], [-6.178, 5.391, 7.768], [-4.69, 2.688, 7.788], [-7.758, 8.041, 7.799], [-3.131, 0.015, 7.806], [-3.055, 5.507, 9.554], [-7.778, 2.705, 9.567], [-1.67, 2.638, 9.598], [-9.28, 0.094, 9.654], [-9.241, 5.271, 9.68], [-6.105, 5.404, 9.67], [-3.126, 0.032, 9.726], [-4.764, 2.709, 9.734], [-7.799, 7.964, 9.741], [-1.568, 4.457, 9.563], [-6.354, 1.71, 10.206], [-4.509, 4.547, 10.216], [-9.422, 7.072, 10.261], [-9.333, 1.939, 10.251], [-3.039, 7.289, 10.269], [-7.567, 4.423, 10.272], [-6.188, 7.156, 10.378], [-3.236, 1.819, 10.377], [-9.512, 2.587, 12.027], [-4.002, 4.508, 12.047], [-6.698, 1.638, 12.062], [-9.622, 6.672, 12.1], [-2.878, 7.476, 12.141], [-7.338, 4.378, 12.174], [-6.193, 7.141, 12.29], [-3.445, 1.892, 12.288], [-9.367, 4.644, 12.406], [-5.387, 3.082, 12.524], [-8.1, 7.824, 12.638], [-1.545, 1.312, 12.722], [-4.358, 6.319, 12.741], [-8.024, 2.36, 13.527], [-1.55, 7.032, 13.753], [-2.926, 3.737, 13.736], [-4.097, 0.627, 13.87], [-6.888, 5.45, 13.88], [-10.23, 4.824, 14.677], [-8.892, 4.441, 14.745], [-6.11, 3.351, 14.785], [-7.377, 0.084, 14.817], [-4.832, 2.798, 14.808], [-0.771, 1.113, 14.85], [-3.598, 5.937, 14.868], [-7.646, 7.636, 14.897], [-2.074, 1.601, 14.912], [-4.866, 6.499, 14.94], [-3.439, 2.254, 16.338], [-7.53, 3.815, 16.284], [-2.257, 5.298, 16.294], [-6.262, 7.079, 16.367], [-8.687, 0.712, 16.315], [-4.892, 4.622, 16.397], [-8.966, 6.25, 16.343], [-3.559, 7.827, 16.396], [-6.084, 1.451, 16.357], [-0.797, 3.025, 16.317], [-2.098, 1.674, 17.948], [-6.153, 3.289, 17.94], [-10.185, 4.884, 17.906], [-4.891, 6.525, 17.961], [-7.371, 0.075, 17.935], [-4.83, 2.761, 17.952], [-8.858, 4.38, 17.909], [-3.587, 5.966, 17.948], [-7.625, 7.603, 17.952], [-0.782, 1.166, 17.946], [-2.844, 3.825, 18.676], [-6.886, 5.436, 18.664], [-1.602, 7.059, 18.645], [-4.081, 0.607, 18.682], [-8.117, 2.22, 18.67], [-5.474, 3.02, 20.18], [-9.52, 4.643, 20.128], [-4.255, 6.246, 20.182], [-8.271, 7.859, 20.184], [-1.452, 1.412, 20.191], [-3.502, 4.075, 20.933], [-7.533, 5.703, 20.91], [-2.267, 7.316, 20.897], [-4.726, 0.877, 20.952], [-8.759, 2.5, 20.898], [-6.221, 5.201, 20.933], [-10.271, 6.787, 20.887], [-3.441, 0.33, 20.952], [-7.456, 1.952, 20.904], [-2.188, 3.573, 20.909], [-4.857, 4.654, 22.547], [-8.94, 6.131, 22.478], [-3.665, 7.793, 22.519], [-6.074, 1.453, 22.523], [-0.76, 3.16, 22.468], [-6.331, 7.063, 22.67], [-8.751, 0.593, 22.437], [-3.42, 2.234, 22.644], [-7.452, 3.834, 22.512], [-2.246, 5.439, 22.505]]}, "structure_relaxed_in_r2scan": {"lattice_angstrom": [[-1.553, 8.069, 0.0], [-9.318, 0.0, 0.0], [3.852, -0.259, 37.87]], "species": ["C", "C", "C", "C", "C", "C", "C", "C", "C", "C", "Sc", "Sc", "Sc", "Sc", "Sc", "Sc", "Sc", "Sc", "N", "N", "N", "N", "N", "N", "N", "N", "N", "Sc", "Sc", "Al", "Al", "Al", "Al", "Al", "Al", "Al", "N", "N", "N", "N", "N", "N", "N", "N", "N", "Al", "Al", "Al", "Al", "Al", "Al", "Al", "Al", "Al", "N", "N", "N", "N", "N", "N", "N", "N", "N", "Al", "Al", "Al", "Al", "Al", "Al", "Al", "Al", "Al", "N", "N", "N", "N", "N", "N", "N", "N", "N", "Al", "Al", "Al", "Al", "Al", "Al", "Al", "Al", "Al", "N", "N", "N", "N", "N", "N", "N", "N", "N", "Al", "Al", "Al", "Al", "Al", "Al", "Al", "Al", "Al", "N", "N", "N", "N", "N", "N", "N", "N", "N", "Al", "Al", "Al", "Al", "Al", "Al", "Al", "Al", "Al", "N", "N", "N", "N", "N", "N", "N", "N", "N", "Al", "Al", "Al", "Al", "Al", "Al", "Al", "Al", "Al", "N", "N", "N", "N", "N", "N", "N", "N", "N", "Al", "Al", "Al", "Al", "Al", "Al", "Al", "Al", "Al", "N", "N", "N", "N", "N", "N", "N", "N", "N", "Al", "Al", "Al", "Al", "Al", "Al", "Al", "Al", "Al", "N", "N", "N", "N", "N", "N", "N", "N", "Sc", "Sc", "Sc", "Sc", "Sc", "Sc", "Sc", "Sc", "Sc", "Sc", "C", "C", "C", "C", "C", "C", "C", "C", "C", "C", "Ru", "Ru", "Ru", "Ru", "Ru", "Sc", "Sc", "Sc", "Sc", "Sc", "C", "C", "C", "C", "C", "C", "C", "C", "C", "C", "Sc", "Sc", "Sc", "Sc", "Sc", "Sc", "Sc", "Sc", "Sc", "Sc", "C", "C", "C", "C", "C", "C", "C", "C", "C", "C", "Ru", "Ru", "Ru", "Ru", "Ru", "Sc", "Sc", "Sc", "Sc", "Sc"], "cartesian_positions_angstrom": [[-5.946, 3.841, -13.756], [-2.039, 2.189, -13.767], [-4.766, 6.962, -13.802], [-2.119, 5.94, -13.715], [-7.203, 0.642, -13.728], [-8.614, 1.208, -13.702], [-3.283, 2.803, -13.78], [-7.314, 4.374, -13.694], [-5.991, 7.599, -13.701], [-10.047, 5.457, -13.668], [-7.952, 6.501, -12.998], [-3.975, 4.916, -12.917], [-5.028, 1.598, -12.97], [-9.581, 3.223, -12.824], [-1.675, 0.177, -12.757], [-6.596, 3.697, -11.709], [-7.834, 0.832, -11.728], [-1.361, 6.124, -11.677], [-2.849, -0.001, -10.683], [-4.87, 2.768, -10.569], [-1.333, 2.813, -10.464], [-6.34, 0.096, -10.329], [-3.06, 5.35, -10.352], [-6.298, 5.216, -10.33], [-10.83, 8.022, -10.28], [-7.81, 2.677, -10.255], [-9.35, 5.431, -10.143], [-3.057, 1.885, -10.004], [-6.137, 7.202, -9.97], [-4.645, 4.484, -9.743], [-3.101, 7.17, -9.713], [-9.363, 1.797, -9.643], [-6.204, 1.819, -9.633], [-1.535, 4.424, -9.608], [-7.878, 4.49, -9.554], [-9.265, 7.182, -9.533], [-4.656, 4.472, -7.828], [-3.113, 7.171, -7.804], [-3.105, 1.798, -7.801], [-6.198, 7.178, -7.782], [-6.203, 1.805, -7.758], [-9.327, 1.787, -7.756], [-1.562, 4.47, -7.729], [-7.778, 4.477, -7.703], [-9.308, 7.186, -7.681], [-3.111, 0.014, -7.197], [-3.122, 5.38, -7.19], [-4.637, 2.692, -7.184], [-6.199, 5.392, -7.196], [-1.574, 2.673, -7.158], [-1.57, 8.068, -7.159], [-7.727, 8.073, -7.158], [-7.768, 2.678, -7.15], [-9.332, 5.379, -7.13], [-7.756, 8.074, -5.264], [-7.766, 2.681, -5.264], [-9.322, 5.379, -5.25], [-4.654, 8.071, -5.285], [-4.656, 2.695, -5.282], [-6.206, 5.377, -5.286], [-0.008, -0.002, -5.269], [-1.554, 2.688, -5.265], [-3.112, 5.382, -5.288], [-9.316, 7.178, -4.678], [-9.322, 1.79, -4.672], [-1.56, 4.482, -4.676], [-6.204, 7.171, -4.685], [-6.206, 1.795, -4.675], [-7.76, 4.482, -4.68], [-3.112, 7.172, -4.678], [-3.107, 1.79, -4.681], [-4.66, 4.485, -4.679], [-9.318, 7.173, -2.781], [-9.318, 1.793, -2.781], [-1.553, 4.483, -2.781], [-6.212, 7.173, -2.781], [-6.212, 1.793, -2.781], [-7.765, 4.483, -2.781], [-3.106, 7.173, -2.781], [-3.106, 1.793, -2.781], [-4.659, 4.483, -2.781], [-7.765, 8.069, -2.193], [-7.765, 2.69, -2.193], [-9.318, 5.38, -2.193], [-4.659, 8.069, -2.193], [-4.659, 2.69, -2.193], [-6.212, 5.38, -2.193], [0.0, 0.0, -2.193], [-1.553, 2.69, -2.193], [-3.106, 5.38, -2.193], [-7.765, 8.069, -0.294], [-7.765, 2.69, -0.294], [-9.318, 5.38, -0.294], [-4.659, 8.069, -0.294], [-4.659, 2.69, -0.294], [-6.212, 5.38, -0.294], [0.0, 0.0, -0.294], [-1.553, 2.69, -0.294], [-3.106, 5.38, -0.294], [-9.318, 7.173, 0.294], [-9.318, 1.793, 0.294], [-1.553, 4.483, 0.294], [-6.212, 7.173, 0.294], [-6.212, 1.793, 0.294], [-7.765, 4.483, 0.294], [-3.106, 7.173, 0.294], [-3.106, 1.793, 0.294], [-4.659, 4.483, 0.294], [-9.318, 7.173, 2.193], [-9.318, 1.793, 2.193], [-1.553, 4.483, 2.193], [-6.212, 7.173, 2.193], [-6.212, 1.793, 2.193], [-7.765, 4.483, 2.193], [-3.106, 7.173, 2.193], [-3.106, 1.793, 2.193], [-4.659, 4.483, 2.193], [-7.765, 8.069, 2.781], [-7.765, 2.69, 2.781], [-9.318, 5.38, 2.781], [-4.659, 8.069, 2.781], [-4.659, 2.69, 2.781], [-6.212, 5.38, 2.781], [0.0, 0.0, 2.781], [-1.553, 2.69, 2.781], [-3.106, 5.38, 2.781], [-7.765, 8.063, 4.678], [-7.76, 2.688, 4.676], [-9.316, 5.375, 4.685], [-4.666, 8.071, 4.667], [-4.67, 2.689, 4.673], [-6.202, 5.386, 4.671], [0.005, -0.0, 4.671], [-1.564, 2.692, 4.684], [-3.1, 5.383, 4.695], [-9.315, 7.172, 5.279], [-9.319, 1.794, 5.255], [-1.547, 4.481, 5.288], [-6.21, 7.174, 5.286], [-6.211, 1.78, 5.284], [-7.746, 4.485, 5.259], [-3.111, 7.195, 5.266], [-3.128, 1.787, 5.269], [-4.662, 4.477, 5.272], [-9.327, 1.804, 7.134], [-7.72, 4.488, 7.142], [-3.113, 7.227, 7.153], [-3.159, 1.781, 7.156], [-4.649, 4.476, 7.168], [-6.21, 7.172, 7.182], [-6.217, 1.761, 7.183], [-9.318, 7.16, 7.182], [-1.54, 4.478, 7.221], [-3.122, 5.442, 7.689], [-1.596, 2.624, 7.714], [-7.768, 2.694, 7.727], [-9.247, 5.366, 7.743], [-9.306, 0.03, 7.77], [-6.182, 5.39, 7.792], [-4.69, 2.686, 7.804], [-7.763, 8.036, 7.82], [-3.127, 0.012, 7.822], [-3.043, 5.501, 9.567], [-7.774, 2.713, 9.574], [-1.675, 2.642, 9.601], [-9.274, 0.101, 9.65], [-9.246, 5.272, 9.668], [-6.109, 5.4, 9.678], [-3.126, 0.029, 9.724], [-4.764, 2.703, 9.724], [-7.795, 7.968, 9.742], [-1.569, 4.451, 9.773], [-6.356, 1.714, 10.238], [-4.516, 4.539, 10.238], [-9.42, 7.072, 10.283], [-9.325, 1.949, 10.277], [-3.034, 7.302, 10.286], [-7.571, 4.423, 10.323], [-6.187, 7.154, 10.407], [-3.244, 1.813, 10.403], [-9.541, 2.656, 12.012], [-3.994, 4.513, 12.042], [-6.698, 1.64, 12.069], [-9.607, 6.652, 12.092], [-2.881, 7.52, 12.128], [-7.295, 4.377, 12.211], [-6.184, 7.142, 12.313], [-3.444, 1.892, 12.3], [-9.319, 4.654, 12.528], [-5.398, 3.09, 12.572], [-8.101, 7.833, 12.665], [-1.54, 1.347, 12.748], [-4.331, 6.331, 12.749], [-8.019, 2.35, 13.569], [-1.547, 7.046, 13.735], [-2.917, 3.753, 13.753], [-4.082, 0.627, 13.881], [-6.853, 5.486, 13.899], [-10.206, 4.861, 14.75], [-8.868, 4.436, 14.79], [-6.093, 3.34, 14.833], [-7.379, 0.112, 14.835], [-4.815, 2.796, 14.849], [-0.73, 1.133, 14.866], [-3.562, 5.939, 14.871], [-7.64, 7.639, 14.9], [-2.044, 1.637, 14.917], [-4.842, 6.516, 14.933], [-3.417, 2.246, 16.373], [-7.498, 3.867, 16.332], [-2.246, 5.298, 16.349], [-6.246, 7.082, 16.39], [-8.677, 0.71, 16.374], [-4.868, 4.652, 16.408], [-8.962, 6.285, 16.358], [-3.528, 7.832, 16.385], [-6.072, 1.44, 16.38], [-0.774, 3.03, 16.345], [-2.074, 1.684, 17.986], [-6.124, 3.305, 17.982], [-10.161, 4.895, 17.958], [-4.861, 6.54, 17.992], [-7.348, 0.092, 17.991], [-4.815, 2.772, 17.99], [-8.839, 4.392, 17.955], [-3.568, 5.962, 17.984], [-7.607, 7.612, 17.992], [-0.766, 1.171, 17.99], [-2.825, 3.83, 18.735], [-6.872, 5.464, 18.72], [-1.584, 7.068, 18.718], [-4.057, 0.614, 18.73], [-8.092, 2.234, 18.727], [-5.45, 3.033, 20.227], [-9.499, 4.65, 20.185], [-4.241, 6.26, 20.224], [-8.254, 7.874, 20.231], [-1.425, 1.424, 20.233], [-3.489, 4.087, 20.992], [-7.512, 5.72, 20.971], [-2.245, 7.323, 20.955], [-4.712, 0.878, 21.006], [-8.748, 2.516, 20.958], [-6.202, 5.209, 20.985], [-10.243, 6.788, 20.952], [-3.419, 0.344, 21.006], [-7.442, 1.964, 20.963], [-2.166, 3.586, 20.972], [-4.845, 4.658, 22.598], [-8.936, 6.102, 22.547], [-3.643, 7.787, 22.563], [-6.054, 1.494, 22.578], [-0.734, 3.2, 22.54], [-6.34, 7.1, 22.717], [-8.731, 0.607, 22.488], [-3.379, 2.238, 22.679], [-7.433, 3.838, 22.557], [-2.239, 5.459, 22.55]]}}, {"contact_face": "(001)", "contact_strains_percent": [2.8, -4.5], "area_angstrom2": 58.5, "formula": "C32Al55N62Ru8Sc30", "electron_barrier_eV": 2.36, "hole_barrier_eV": 3.25, "interface_energy_J_per_m2": 0.82, "rough_electron_barrier_at_the_opposite_face_eV": 2.48, "k_mesh": [6, 4, 1], "largest_force_eV_per_angstrom": 0.104, "relaxation_settled": true, "thickest_mixed_layer_angstrom": 0.6, "contact_atoms": 70, "contact_atoms_over_3.6_angstrom_from_the_semiconductors": 40, "structure_from_the_learned_potential": {"lattice_angstrom": [[0.0, 5.38, 0.0], [-10.871, -2.69, 0.0], [-2.22, 2.082, 35.105]], "species": ["C", "C", "C", "C", "C", "C", "C", "C", "Sc", "Sc", "Sc", "Sc", "Sc", "N", "N", "N", "N", "N", "N", "N", "Sc", "Al", "Al", "Al", "Al", "Al", "Al", "N", "N", "N", "N", "N", "N", "N", "Al", "Al", "Al", "Al", "Al", "Al", "Al", "N", "N", "N", "N", "N", "N", "N", "Al", "Al", "Al", "Al", "Al", "Al", "Al", "N", "N", "N", "N", "N", "N", "N", "Al", "Al", "Al", "Al", "Al", "Al", "Al", "N", "N", "N", "N", "N", "N", "N", "Al", "Al", "Al", "Al", "Al", "Al", "Al", "N", "N", "N", "N", "N", "N", "N", "Al", "Al", "Al", "Al", "Al", "Al", "Al", "N", "N", "N", "N", "N", "N", "N", "Al", "Al", "Al", "Al", "Al", "Al", "Al", "N", "N", "N", "N", "N", "N", "N", "Al", "Al", "Al", "Al", "Al", "Al", "Al", "N", "N", "N", "N", "N", "N", "Sc", "Sc", "Sc", "Sc", "Sc", "Sc", "Sc", "Sc", "C", "C", "C", "C", "C", "C", "C", "C", "Ru", "Ru", "Ru", "Ru", "Sc", "Sc", "Sc", "Sc", "C", "C", "C", "C", "C", "C", "C", "C", "Sc", "Sc", "Sc", "Sc", "Sc", "Sc", "Sc", "Sc", "C", "C", "C", "C", "C", "C", "C", "C", "Ru", "Ru", "Ru", "Ru", "Sc", "Sc", "Sc", "Sc"], "cartesian_positions_angstrom": [[-10.635, 2.393, -13.428], [-7.736, -0.904, -13.413], [-5.114, 1.071, -13.423], [-4.243, 0.04, -13.398], [-1.531, 2.095, -13.392], [-7.023, 3.329, -13.33], [-9.529, 1.541, -13.328], [-2.23, 3.276, -13.3], [-4.678, 3.136, -12.539], [-2.106, 0.112, -12.416], [-7.345, 1.066, -12.289], [-9.25, -1.944, -11.883], [-0.22, 3.344, -11.815], [-6.443, 0.154, -10.463], [-4.653, 2.664, -10.449], [-9.424, -0.128, -10.413], [-2.87, 0.121, -10.397], [-7.865, 2.674, -10.374], [-10.803, 2.594, -10.344], [-1.444, 2.743, -10.178], [-4.664, -0.727, -9.836], [-3.053, 1.87, -9.76], [-6.23, 1.865, -9.74], [-7.781, -0.884, -9.716], [-9.304, 1.67, -9.633], [-1.525, 4.513, -9.581], [-0.035, 1.675, -9.572], [-3.115, 1.813, -7.829], [-6.212, 1.815, -7.84], [-7.771, -0.904, -7.826], [-9.314, 1.747, -7.773], [-10.858, -0.941, -7.726], [-4.662, -0.866, -7.742], [-1.547, 4.5, -7.724], [-4.657, 2.713, -7.197], [-7.758, 2.684, -7.187], [-6.217, 0.019, -7.186], [-1.565, 2.683, -7.171], [-3.116, 0.031, -7.159], [-9.309, -0.033, -7.139], [-10.857, 2.658, -7.114], [-9.314, -0.009, -5.268], [-6.224, 0.008, -5.293], [-7.764, 2.69, -5.298], [-3.105, 0.01, -5.272], [-4.662, 2.688, -5.295], [0.01, -0.012, -5.25], [-1.555, 2.685, -5.283], [-0.004, 1.789, -4.667], [-7.76, -0.9, -4.67], [-9.308, 1.787, -4.664], [-4.663, -0.894, -4.689], [-6.21, 1.796, -4.678], [-1.558, 4.479, -4.671], [-3.111, 1.798, -4.671], [0.0, 1.793, -2.781], [-7.765, -0.897, -2.781], [-9.318, 1.793, -2.781], [-4.659, -0.897, -2.781], [-6.212, 1.793, -2.781], [-1.553, 4.483, -2.781], [-3.106, 1.793, -2.781], [-9.318, 0.0, -2.193], [-6.212, 0.0, -2.193], [-7.765, 2.69, -2.193], [-3.106, 0.0, -2.193], [-4.659, 2.69, -2.193], [0.0, 0.0, -2.193], [-1.553, 2.69, -2.193], [-9.318, 0.0, -0.294], [-6.212, 0.0, -0.294], [-7.765, 2.69, -0.294], [-3.106, 0.0, -0.294], [-4.659, 2.69, -0.294], [0.0, 0.0, -0.294], [-1.553, 2.69, -0.294], [0.0, 1.793, 0.294], [-7.765, -0.897, 0.294], [-9.318, 1.793, 0.294], [-4.659, -0.897, 0.294], [-6.212, 1.793, 0.294], [-1.553, 4.483, 0.294], [-3.106, 1.793, 0.294], [0.0, 1.793, 2.193], [-7.765, -0.897, 2.193], [-9.318, 1.793, 2.193], [-4.659, -0.897, 2.193], [-6.212, 1.793, 2.193], [-1.553, 4.483, 2.193], [-3.106, 1.793, 2.193], [-9.318, 0.0, 2.781], [-6.212, 0.0, 2.781], [-7.765, 2.69, 2.781], [-3.106, 0.0, 2.781], [-4.659, 2.69, 2.781], [0.0, 0.0, 2.781], [-1.553, 2.69, 2.781], [-9.312, 0.028, 4.724], [-6.236, 0.01, 4.639], [-7.813, 2.74, 4.675], [-3.059, -0.037, 4.649], [-4.646, 2.673, 4.777], [-0.012, -0.011, 4.723], [-1.531, 2.666, 4.708], [0.034, 1.778, 5.318], [-7.771, -0.86, 5.328], [-9.327, 1.821, 5.349], [-4.658, -0.814, 5.14], [-6.321, 1.788, 5.161], [-1.533, 4.438, 5.337], [-3.028, 1.71, 5.224], [-4.675, -0.87, 6.994], [-6.263, 1.864, 7.029], [-3.19, 1.645, 7.173], [-10.843, -0.935, 7.226], [-7.677, -0.766, 7.256], [-9.275, 1.872, 7.287], [-1.577, 4.353, 7.282], [-4.679, 2.708, 6.975], [-6.035, 0.164, 7.717], [-1.604, 2.462, 7.79], [-7.654, 2.805, 7.853], [-9.308, 0.065, 7.866], [-0.037, 5.337, 7.877], [-3.2, -0.236, 7.907], [-3.49, 4.233, 9.565], [-5.478, 0.643, 9.535], [-1.908, 1.995, 9.612], [-7.373, 3.063, 9.712], [-9.239, 0.021, 9.737], [-0.172, 5.264, 9.768], [-3.961, 2.15, 9.899], [-7.183, -0.196, 10.173], [-1.577, 3.917, 10.188], [-9.357, -1.978, 10.29], [-4.352, -0.533, 11.298], [-1.299, 1.19, 11.38], [-9.701, 0.727, 11.576], [-6.773, 2.533, 11.572], [-4.516, 2.611, 12.25], [-3.691, 1.483, 12.249], [-6.513, -0.635, 12.375], [-7.407, 0.458, 12.406], [-1.034, 3.432, 12.411], [-1.911, 4.527, 12.395], [-9.952, -1.448, 12.46], [-9.117, 2.799, 12.481], [-8.351, 1.554, 14.008], [-5.384, 3.763, 13.908], [0.002, 2.392, 13.987], [-2.906, 0.246, 13.888], [-8.175, -1.102, 14.016], [-5.546, 1.027, 13.95], [-0.136, 5.059, 14.01], [-2.779, 2.94, 13.916], [-7.318, 0.504, 15.594], [-4.588, 2.552, 15.526], [-10.037, -1.5, 15.592], [-1.922, 4.541, 15.56], [-9.171, 2.768, 15.597], [-6.39, -0.557, 15.578], [-0.999, 3.475, 15.582], [-3.73, 1.434, 15.525], [-9.599, 0.63, 16.363], [-6.867, 2.662, 16.312], [-1.462, 1.314, 16.309], [-4.157, -0.698, 16.313], [-6.877, -0.036, 17.844], [-4.156, 1.994, 17.791], [-9.611, -2.063, 17.83], [-1.451, 4.009, 17.826], [-7.342, 3.187, 18.572], [-4.582, -0.122, 18.568], [-10.034, 1.195, 18.592], [-1.911, 1.853, 18.548], [-9.165, 0.068, 18.592], [-6.397, 2.138, 18.568], [-0.977, 0.775, 18.569], [-3.734, 4.126, 18.557], [-8.412, -1.183, 20.213], [-5.355, 1.104, 20.205], [0.053, 5.106, 20.252], [-2.935, 2.918, 20.179], [-8.178, 1.538, 20.148], [-5.555, 3.769, 20.145], [-0.166, 2.39, 20.12], [-2.716, 0.234, 20.129]]}, "structure_relaxed_in_r2scan": {"lattice_angstrom": [[0.0, 5.38, 0.0], [-10.871, -2.69, 0.0], [-2.187, 2.067, 35.134]], "species": ["C", "C", "C", "C", "C", "C", "C", "C", "Sc", "Sc", "Sc", "Sc", "Sc", "N", "N", "N", "N", "N", "N", "N", "Sc", "Al", "Al", "Al", "Al", "Al", "Al", "N", "N", "N", "N", "N", "N", "N", "Al", "Al", "Al", "Al", "Al", "Al", "Al", "N", "N", "N", "N", "N", "N", "N", "Al", "Al", "Al", "Al", "Al", "Al", "Al", "N", "N", "N", "N", "N", "N", "N", "Al", "Al", "Al", "Al", "Al", "Al", "Al", "N", "N", "N", "N", "N", "N", "N", "Al", "Al", "Al", "Al", "Al", "Al", "Al", "N", "N", "N", "N", "N", "N", "N", "Al", "Al", "Al", "Al", "Al", "Al", "Al", "N", "N", "N", "N", "N", "N", "N", "Al", "Al", "Al", "Al", "Al", "Al", "Al", "N", "N", "N", "N", "N", "N", "N", "Al", "Al", "Al", "Al", "Al", "Al", "Al", "N", "N", "N", "N", "N", "N", "Sc", "Sc", "Sc", "Sc", "Sc", "Sc", "Sc", "Sc", "C", "C", "C", "C", "C", "C", "C", "C", "Ru", "Ru", "Ru", "Ru", "Sc", "Sc", "Sc", "Sc", "C", "C", "C", "C", "C", "C", "C", "C", "Sc", "Sc", "Sc", "Sc", "Sc", "Sc", "Sc", "Sc", "C", "C", "C", "C", "C", "C", "C", "C", "Ru", "Ru", "Ru", "Ru", "Sc", "Sc", "Sc", "Sc"], "cartesian_positions_angstrom": [[-10.631, 2.4, -13.397], [-7.781, -0.962, -13.376], [-5.115, 1.062, -13.426], [-4.289, -0.022, -13.374], [-1.507, 2.081, -13.361], [-7.011, 3.285, -13.368], [-9.553, 1.48, -13.318], [-2.26, 3.248, -13.301], [-4.723, 3.107, -12.522], [-2.138, 0.107, -12.422], [-7.41, 1.002, -12.281], [-9.3, -1.964, -11.903], [-0.235, 3.342, -11.828], [-6.446, 0.136, -10.422], [-4.655, 2.664, -10.409], [-9.43, -0.119, -10.37], [-2.855, 0.129, -10.368], [-7.866, 2.66, -10.346], [-10.802, 2.61, -10.277], [-1.444, 2.756, -10.117], [-4.655, -0.72, -9.855], [-3.043, 1.879, -9.755], [-6.242, 1.86, -9.741], [-7.799, -0.904, -9.725], [-9.305, 1.672, -9.627], [-1.512, 4.524, -9.566], [-0.035, 1.687, -9.562], [-3.115, 1.815, -7.801], [-6.214, 1.816, -7.818], [-7.775, -0.907, -7.807], [-9.313, 1.746, -7.746], [-10.858, -0.937, -7.697], [-4.66, -0.862, -7.736], [-1.547, 4.506, -7.695], [-4.659, 2.714, -7.206], [-7.758, 2.685, -7.19], [-6.221, 0.018, -7.201], [-1.564, 2.687, -7.179], [-3.116, 0.035, -7.162], [-9.307, -0.034, -7.14], [-10.854, 2.66, -7.116], [-9.312, -0.008, -5.256], [-6.224, 0.009, -5.288], [-7.763, 2.691, -5.285], [-3.107, 0.012, -5.261], [-4.662, 2.691, -5.286], [0.011, -0.011, -5.238], [-1.556, 2.686, -5.271], [-0.004, 1.791, -4.676], [-7.759, -0.899, -4.678], [-9.307, 1.787, -4.671], [-4.664, -0.892, -4.698], [-6.209, 1.796, -4.687], [-1.559, 4.481, -4.68], [-3.112, 1.8, -4.68], [0.0, 1.793, -2.781], [-7.765, -0.897, -2.781], [-9.318, 1.793, -2.781], [-4.659, -0.897, -2.781], [-6.212, 1.793, -2.781], [-1.553, 4.483, -2.781], [-3.106, 1.793, -2.781], [-9.318, 0.0, -2.193], [-6.212, 0.0, -2.193], [-7.765, 2.69, -2.193], [-3.106, 0.0, -2.193], [-4.659, 2.69, -2.193], [0.0, 0.0, -2.193], [-1.553, 2.69, -2.193], [-9.318, 0.0, -0.294], [-6.212, 0.0, -0.294], [-7.765, 2.69, -0.294], [-3.106, 0.0, -0.294], [-4.659, 2.69, -0.294], [0.0, 0.0, -0.294], [-1.553, 2.69, -0.294], [0.0, 1.793, 0.294], [-7.765, -0.897, 0.294], [-9.318, 1.793, 0.294], [-4.659, -0.897, 0.294], [-6.212, 1.793, 0.294], [-1.553, 4.483, 0.294], [-3.106, 1.793, 0.294], [0.0, 1.793, 2.193], [-7.765, -0.897, 2.193], [-9.318, 1.793, 2.193], [-4.659, -0.897, 2.193], [-6.212, 1.793, 2.193], [-1.553, 4.483, 2.193], [-3.106, 1.793, 2.193], [-9.318, 0.0, 2.781], [-6.212, 0.0, 2.781], [-7.765, 2.69, 2.781], [-3.106, 0.0, 2.781], [-4.659, 2.69, 2.781], [0.0, 0.0, 2.781], [-1.553, 2.69, 2.781], [-9.313, 0.021, 4.709], [-6.229, 0.015, 4.633], [-7.806, 2.736, 4.667], [-3.066, -0.033, 4.645], [-4.645, 2.677, 4.728], [-0.009, -0.015, 4.709], [-1.539, 2.662, 4.698], [0.03, 1.774, 5.325], [-7.764, -0.859, 5.333], [-9.322, 1.814, 5.354], [-4.657, -0.833, 5.155], [-6.296, 1.799, 5.171], [-1.538, 4.439, 5.345], [-3.05, 1.717, 5.242], [-4.678, -0.871, 6.994], [-6.259, 1.866, 7.019], [-3.19, 1.641, 7.164], [-10.841, -0.945, 7.22], [-7.676, -0.769, 7.24], [-9.272, 1.862, 7.271], [-1.581, 4.347, 7.274], [-4.681, 2.714, 7.117], [-6.034, 0.166, 7.729], [-1.604, 2.448, 7.804], [-7.653, 2.802, 7.86], [-9.299, 0.057, 7.885], [-0.034, 5.32, 7.893], [-3.203, -0.244, 7.934], [-3.502, 4.162, 9.557], [-5.472, 0.66, 9.511], [-1.888, 1.951, 9.601], [-7.364, 3.064, 9.695], [-9.205, -0.007, 9.74], [-0.135, 5.189, 9.752], [-3.941, 2.091, 9.961], [-7.158, -0.226, 10.188], [-1.568, 3.883, 10.196], [-9.346, -2.009, 10.297], [-4.327, -0.575, 11.297], [-1.268, 1.148, 11.356], [-9.706, 0.687, 11.571], [-6.749, 2.493, 11.536], [-4.525, 2.544, 12.266], [-3.659, 1.442, 12.262], [-6.473, -0.662, 12.375], [-7.357, 0.446, 12.401], [-1.029, 3.381, 12.392], [-1.89, 4.498, 12.38], [-9.981, -1.517, 12.449], [-9.103, 2.745, 12.463], [-8.239, 1.579, 14.01], [-5.434, 3.679, 13.928], [-0.119, 2.24, 13.991], [-2.784, 0.281, 13.916], [-8.206, -1.101, 13.982], [-5.5, 0.964, 13.948], [-0.074, 4.954, 13.989], [-2.797, 2.959, 13.92], [-7.298, 0.455, 15.6], [-4.581, 2.51, 15.563], [-10.042, -1.572, 15.605], [-1.884, 4.513, 15.576], [-9.135, 2.732, 15.603], [-6.386, -0.615, 15.581], [-1.003, 3.42, 15.592], [-3.7, 1.418, 15.568], [-9.585, 0.571, 16.346], [-6.851, 2.619, 16.333], [-1.441, 1.275, 16.335], [-4.134, -0.723, 16.326], [-6.856, -0.082, 17.844], [-4.139, 1.969, 17.832], [-9.59, -2.119, 17.841], [-1.426, 3.972, 17.844], [-7.315, 3.146, 18.589], [-4.58, -0.169, 18.584], [-10.025, 1.127, 18.598], [-1.869, 1.828, 18.584], [-9.154, 0.018, 18.589], [-6.402, 2.076, 18.596], [-0.985, 0.725, 18.592], [-3.697, 4.114, 18.586], [-8.314, -1.18, 20.21], [-5.448, 0.982, 20.218], [-0.014, 4.992, 20.25], [-2.797, 2.968, 20.207], [-8.206, 1.531, 20.194], [-5.493, 3.682, 20.196], [-0.106, 2.293, 20.171], [-2.745, 0.273, 20.179]]}}], "notes_on_the_results": {"known_limit": "This design's search didn't favour stoichiometric faces.", "notes": ["in cell 1 one or more of the contact's atoms have at least four N neighbours, as in their nitride, which the mixed layer's thickness can miss; the barrier is that of this reacted interface", "in cells 1 and 2 the two interfaces together hold much more N than the semiconductor's formula gives, as the search could add and remove atoms; a real contact with less N to draw on could have another barrier", "the chemical potentials given are in the middle of the range that the two crystals allow; the search could add or remove atoms at those, as if from a reservoir, and the interface energy includes what that gained; had the two crystals been their only source, with pure elements left over, the same cells would give about 3.5 J/m², or less if those elements reacted in turn"]}, "run_times": ["structure search with the learned potential PET-MAD, 2 runs (187 to 258 atoms): 1,296 to 1,628 s each on 16 vCPUs (AMD EPYC, Intel Xeon).", "r²SCAN relaxation in our DFT code, 2 runs (187 to 258 atoms): 424 to 567 s each on 16 vCPUs (AMD EPYC, Intel Xeon).", "r²SCAN single point in our DFT code (258 atoms): 4,276 s on 16 vCPUs (AMD EPYC).", "r²SCAN single point in our DFT code (187 atoms): 185 s on 16 vCPUs (AMD EPYC)."]}